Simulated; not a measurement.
{"formula": "V4CrRu5", "space_group": "P4/mmm", "property": "orbital make-up of the electronic states", "method": {"name": "r²SCAN, with Löwdin's projections of the states", "program": "our DFT code", "known_error": "In our tests on 61 crystals, our DFT code and VASP agreed within 0.05 eV on a centre and 1 point on a share nine times in ten, but another choice of orbitals often changes a share by 10 to 60% of itself, and typically moves a centre by 0.1 eV, or by 0.3 for an early metal's d and 0.7 for a metal's p."}, "notes": ["Our DFT code projects the states on free atoms' orbitals, made orthogonal by Löwdin's method, and our own script averages over energy, so counts and shares are approximate.", "A shell's centre is the mean energy of the middle 80% of its filled states, over all its element's atoms, and its marks are the means around their 10% and 90% points. Its count includes its share of the bonds, so a formally empty shell has one too.", "Energies are from the Fermi level, and states are counted down to −12 eV, or −17 for V 3d and Cr 3d. A shell may have gaps between its marks, so its centre is a mean and needn't be a level. Weight in a distant band can pull a mark far out, and the centre too.", "Densities of states are of both spins, and are converged to about 5%, except beside narrow peaks and in dips. Those at the Fermi level are averaged over about 0.1 eV, so beside a steep edge they take in its tail.", "The rest of the states lies in shells that aren't named, such as most elements' outer s, or in no orbital, as between the atoms. Most metals' empty p shells aren't projected on, so their neighbours' counts and shares take in part of that weight.", "The remaining notes are on the crystal's structure and ground state.", "r²SCAN puts the magnetic metals Cr, Fe and Co too low in energy beside many of their compounds, so one that has been made can seem unstable, most of all where that element is among its competing phases.", "r²SCAN can give a metal moments that are too large, or that the real one lacks, and can choose the wrong order."], "structure": {"cell": {"a": 2.992, "c": 15.144}, "sites": [["V", "2g", 0, 0, 0.1977], ["V", "2g", 0, 0, 0.3999], ["Cr", "1a", 0, 0, 0], ["Ru", "1d", 0.5, 0.5, 0.5], ["Ru", "2h", 0.5, 0.5, 0.1137], ["Ru", "2h", 0.5, 0.5, 0.3037]], "relaxed_in": "r²SCAN", "starting_structure": "a calculated one from the Alexandria database"}, "values": {"filled_shells": {"V 3d": {"electrons_per_atom": 3.8, "centre_eV": -2.88, "lower_mark_eV": -5.0, "upper_mark_eV": -0.5}, "Cr 3d": {"electrons_per_atom": 4.9, "centre_eV": -1.86, "lower_mark_eV": -4.2, "upper_mark_eV": -0.3}, "Ru 4d": {"electrons_per_atom": 7.3, "centre_eV": -3.44, "lower_mark_eV": -5.2, "upper_mark_eV": -1.5}}, "states_at_the_fermi_level_per_eV_per_atom": 0.82, "mean_states_per_eV_per_atom_in_ranges_from_the_fermi_level": {"−1.5 to 0 eV": 0.66, "−0.3 to 0 eV": 0.8, "0 to 0.3 eV": 1.04, "0 to 1.5 eV": 1.63}, "shares_at_the_fermi_level_percent": {"V 3d": 54, "Ru 4d": 29, "Cr 3d": 11, "the rest": 6}, "states_at_the_fermi_level_per_eV_per_atom_of_its_element": {"V 3d": 1.11, "Cr 3d": 0.87, "Ru 4d": 0.48}}, "ground_state": {"method": "r²SCAN", "program": "our DFT code", "energy_above_hull_meV_per_atom": 37, "magnetic_order": "ferrimagnetic"}, "notes_on_the_results": {"notes": ["Within 1.5 eV of the Fermi level the density of states, per eV and atom and averaged over about 0.1 eV, is highest (2.15) at +0.75 eV. Within 1.5 eV of the Fermi level it is lowest (0.31) at −0.95 eV.", "The remaining notes are on the crystal's structure and ground state.", "Against the structure on which the magnetic orders were first compared, the lowest one's relaxation shifts atoms by up to 0.07 Å."]}, "run_times": {"this_property": ["Our DFT code, r²SCAN single point with density of states (20 atoms, 9×9×9 k-mesh, 16×16×16 k-mesh for the density of states, spin-polarised): 6.7 min on 16 vCPUs (AMD EPYC)."]}}